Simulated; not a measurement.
{"formula": "SmMg2H7", "space_group": "P4_12_12", "property": "surface energy and band edges", "of": {"face": "(0 0 1)", "termination": "half a plane of H, with Mg at 0.27 Å, H at 0.50 Å, SmH3 at 1.19 Å, H at 1.89 Å, Mg at 2.12 Å, 2 H at 2.36 Å, Mg at 2.60 Å, H at 2.84 Å, SmH3 at 3.53 Å, H at 4.22 Å, Mg at 4.46 Å, 2 H at 4.70 Å, Mg at 4.94 Å, H at 5.18 Å, SmH3 at 5.87 Å, H at 6.56 Å, Mg at 6.80 Å and 2 H at 7.04 Å beneath it as cut"}, "method": {"name": "r²SCAN on a slab, with HSE06 for the band edges that are marked so", "program": "our DFT code", "known_error": "In our tests on ten faces, ionisation energies were on average 0.4 eV off in HSE06 and 0.8 in r²SCAN, and up to 1.1 and 1.7 too low (MgO), and seven faces' affinities 0.3 and 0.4 eV off on average, and up to 0.9 and 1.2; the surface energy is untested."}, "notes": ["The band edges are the crystal's own, and leave out the face's states in the gap.", "The cut leaves half of one plane on each side, and a face that ends in a whole plane can have very different values.", "The cut breaks 20.8 Mg–H (1.91 to 2.09 Å) and 15.6 Sm–H (2.27 to 2.49 Å) bonds per nm², for the two new faces together.", "The band edges leave out the 4f levels of Sm, which may really lie in the gap and set the ionisation energy or the affinity.", "The slab is bare and stoichiometric. A learned potential (PET-OMat) chose its cut and starting positions, from which r²SCAN relaxed it, with its middle held. A reconstruction may have been missed.", "The remaining notes are on the crystal's structure and ground state.", "Sm is calculated as trivalent, with its 4f electrons held in the core, so their moment and levels are left out. Its PAW file is pslibrary's, regenerated with an added f projector that was set by agreement with VASP.", "Sm's empty 4f level may really lie below the conduction band, and narrow the gap.", "The gap in r²SCAN is usually too narrow, unless a real 4f level lies inside it."], "caution": "Some of these results are doubtful; see the notes after them.", "structure": {"cell": {"a": 6.198, "c": 9.351}, "sites": [["Sm", "4a", 0.2275, 0.2275, 0], ["Mg", "8b", 0.0302, 0.738, 0.9006], ["H", "4a", 0.7462, 0.7462, 0], ["H", "8b", 0.0261, 0.9615, 0.3777], ["H", "8b", 0.065, 0.4233, 0.824], ["H", "8b", 0.1586, 0.6909, 0.5041]], "relaxed_in": "r²SCAN", "starting_structure": "a calculated one from the Materials Project", "slab": {"atoms": 120, "thickness_A": 28.1, "surface_cell": {"a": 6.2, "b": 6.2, "gamma": 90.0}}}, "values": {"surface_energy_J_per_m2": 0.59, "ionisation_energy_eV": 6.56, "electron_affinity_eV": 3.72, "ionisation_energy_hse06_eV": 6.84, "electron_affinity_hse06_eV": 3.57, "gap_at_face_eV": 2.56, "filled_surface_states_above_valence_top_eV": 0.28, "tensile_surface_stress_averaged_over_directions_N_per_m": 0.0, "outer_atoms_move_out_from_slab_middle_A": {"H": 0.32}}, "ground_state": {"method": "r²SCAN", "program": "our DFT code", "energy_above_hull_meV_per_atom": 33, "magnetic_order_without_4f_moments": "none"}, "notes_on_the_results": {"notes": ["Relaxing forms new Mg–H bonds of 1.81 Å in place of severed ones.", "It moves H atoms by up to 2.3 Å, so the values are of a face that has rearranged, and may no longer end as it was cut.", "Another cut of this face gives 0.66 J/m²."]}, "run_times": {"this_property": ["The learned potential PET-OMat, first guess at the structure, which DFT may not use (40 atoms): 11 s on 4 vCPUs (AMD EPYC).", "The learned potential PET-OMat, screening and relaxations of candidate slabs, 4 runs: from 2.7 min (at most 128 atoms, 1 face) to 12 min (at most 200 atoms, 6 faces) on 16 vCPUs (AMD EPYC), summing to 28 min.", "Our DFT code, r²SCAN relaxation in a fixed cell, 10 runs (cell with vacuum): from 24 s (120 atoms, 6 k-points, 5 steps) to 87 s (80 atoms, 6 k-points, 7 steps) on 16 vCPUs, summing to 11 min.", "Our DFT code, r²SCAN single point, 17 runs (cell with vacuum): from 6 s (80 atoms, 4 k-points) to 81 s (120 atoms, 8 k-points) on 16 vCPUs, summing to 11 min.", "Our DFT code, r²SCAN single point, 3 runs (40 atoms): from 29 s (48 k-points) to 39 s (40 k-points) on 4 vCPUs (Intel Xeon), summing to 97 s.", "Our DFT code, r²SCAN single point with band energies, 5 runs (120 atoms, cell with vacuum): from 35 s (16 k-points, bands at 16 k-points) to 2.0 min (12 k-points, bands at 14 k-points) on 16 vCPUs, summing to 6.4 min.", "Our DFT code, r²SCAN single point with band energies (40 atoms, 32 k-points, bands at 1 k-point): 21 s on 4 vCPUs (Intel Xeon).", "Our DFT code, HSE06 single point with band energies (40 atoms, 32 k-points, bands at 2 k-points): 2.0 min on 16 vCPUs (AMD EPYC).", "Our DFT code, HSE06 single point, 5 runs (80 atoms, 4 k-points, cell with vacuum): 3.1 to 22 min each on 16 vCPUs, summing to 47 min.", "Together these used 28 vCPU-hours.", "These runs were for 5 cuts of its faces together."]}}